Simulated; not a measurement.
{"formula": "Ag4Zn2Ga5", "space_group": "C2/m", "property": "optical response and colour of a metal", "method": {"name": "r²SCAN", "program": "dft", "known_error": "In our tests on 21 metals, its reflectance near 633 nm missed the measured one by 4 percentage points in the median, but by 19 to 28 in copper, TiN and AuAl₂, and in an earlier test by 38 in VN."}, "notes": ["The spectrum is that of independent particles, without local fields or spin–orbit coupling. The free electrons' damping isn't calculated, but taken as 0.1 eV. The transitions between bands are smeared by 0.1 eV, and their lifetimes, which would smooth peaks and dips, are left out.", "A reflectance is a flat surface's at normal incidence, and the colour is that of its mirror reflection in daylight. They and ε are means over polarisations. The film is free-standing and has that mean ε, and the sunlight is AM1.5G. The sphere is far smaller than the wavelength, and a value for a range is a mean over photon energy.", "r²SCAN puts the filled d bands of Ag too high, so any transitions from them begin too low, in a true metal by some tenths of an eV.", "The lowest plasmon is taken as the first energy at which ε₁ rises through zero with an ε₂ under 2, or under 5 if that zero is sharp. The strongest peak of energy loss can lie far higher. Over 8 eV ε₁ often grazes zero, so the plasmon can be many eV wide, and another zero could have counted. Its energy hasn't been tested against measurement."], "values": {"unscreened_plasma_energy_of_free_electrons_eV": 7.66, "least_unscreened_plasma_energy_over_polarisations_eV": 6.54, "polarisation_of_plasmon_and_onset": "in the direction in which the crystal conducts best", "lowest_plasmon_eV": 11.6, "interband_onset_eV": null, "reflectance_percent": {"450 nm": 80, "550 nm": 81, "633 nm": 82, "650 nm": 82}, "permittivity_at_633_nm": {"ε1": -28, "ε2": 19}, "interband_ε2": {"0.5 eV": 138, "0.75 eV": 98, "1 eV": 60, "1.25 eV": 37, "1.5 eV": 24, "2 eV": 17, "3 eV": 9.5, "5 eV": 3.2}, "plasmonic_quality_−ε1/ε2_at_633_nm": 1.5, "colour_CIELAB": {"L*": 92, "a*": 0, "b*": 1, "C*": 1}, "sunlight_absorbed_by_an_opaque_piece_percent": 17, "daylight_through_a_10_nm_film_percent": 18, "width_of_hyperbolic_range_eV": 0.0, "absorption_of_a_small_sphere_in_water_um2_per_um3": {"400 to 700 nm": 7.0, "700 to 1350 nm": 1.9}, "mean_interband_ε2_from_800_to_2500_nm": 66}, "structure": {"cell": {"a": 19.579, "b": 2.947, "c": 6.511, "beta": 102.54}, "sites": [["Ag", "4i", 0.1813, 0, 0.4498], ["Ag", "4i", 0.4536, 0, 0.6369], ["Zn", "4i", 0.0864, 0, 0.7224], ["Ga", "2a", 0, 0, 0], ["Ga", "4i", 0.2779, 0, 0.1847], ["Ga", "4i", 0.3666, 0, 0.9187]], "relaxed_in": "r²SCAN", "starting_structure": "a calculated one from the Alexandria database"}, "ground_state": {"method": "r²SCAN", "program": "dft", "energy_above_hull_meV_per_atom": 69, "magnetic_order": "none"}, "notes_on_the_results": {"notes": ["The free electrons' plasma energy is 7.66 eV (8.2 along b, 8.1 nearly perpendicular to the bc plane and 6.5 at 3° from c). The plasmon is given for light polarised in the direction in which the crystal conducts best. With the transitions between bands, the lowest plasmon lies at 11.60 eV, where that polarisation's ε₁ rises through zero and ε₂, with the free electrons' part, is 0.98.", "For light polarised in the direction in which the crystal conducts best, the ε₂ of the transitions between bands is already over 1 at 0.3 eV, the lowest energy that is looked at, so no onset is given. A clear window, in which it stays under 1 just above the plasmon, is looked for only where the plasmon lies under 5 eV.", "At 633 nm, by axis, ε is −38 + 13i along b, −37 + 14i at 3° from a and −8.5 + 29i nearly perpendicular to the ab plane. Depending on the polarisation, the reflectance runs from 65 to 90%, a contrast of 25 points.", "The absorption of a small sphere of it in water has no strong, clear peak between 0.5 and 5 eV, but rises to 149 μm² per μm³ by 5 eV. The sphere's plasmon needs ε₁ near −3.5 and a small ε₂."]}, "run_times": {"this_property": ["r²SCAN single point with independent-particle optics (11 atoms, 405 k-points, 140 bands, k·p interpolation between the k-points): 1.9 min on 16 vCPUs (Intel Xeon)."]}}